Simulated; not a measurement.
{"formula": "NaZn2(HPO4)(PO4)", "space_group": "P-1", "property": "band gap under pressure", "method": {"name": "r²SCAN, from cells of slightly less and more volume with the shape and atoms relaxed, at 0 K", "program": "dft", "known_error": "In our tests of r²SCAN on nine mostly stiff crystals without moments, the gap's dE/d ln V was on average 1.0 eV from the measured one and its dE/dP 7 meV per GPa, though a soft crystal's error per GPa can be many times that."}, "notes": ["The remaining notes are on the crystal's structure and ground state.", "The gap in r²SCAN is typically 20 to 30% too narrow, by our tests."], "values": {"gap_slope_with_pressure_meV_per_GPa": 52.1, "gap_slope_with_log_volume_eV": -2.3, "least_direct_gap_slope_with_log_volume_eV": -2.35, "hydrostatic_bulk_modulus_GPa": 44.2}, "structure": {"cell": {"a": 5.107, "b": 8.599, "c": 8.774, "alpha": 96.76, "beta": 100.57, "gamma": 106.01}, "sites": [["Na", "2i", 0.0881, 0.3126, 0.3073], ["Zn", "2i", 0.1729, 0.8826, 0.1071], ["Zn", "2i", 0.2759, 0.3874, 0.7386], ["H", "2i", 0.4164, 0.9292, 0.6244], ["P", "2i", 0.3436, 0.7436, 0.4194], ["P", "2i", 0.408, 0.25, 0.06], ["O", "2i", 0.0896, 0.5937, 0.3469], ["O", "2i", 0.2244, 0.1153, 0.1297], ["O", "2i", 0.2258, 0.2376, 0.8911], ["O", "2i", 0.2941, 0.814, 0.5834], ["O", "2i", 0.3078, 0.7719, 0.9487], ["O", "2i", 0.368, 0.8804, 0.3205], ["O", "2i", 0.3881, 0.3049, 0.551], ["O", "2i", 0.4394, 0.4133, 0.1619]], "relaxed_in": "r²SCAN", "starting_structure": "a measured one from the Crystallography Open Database"}, "ground_state": {"method": "r²SCAN", "program": "dft", "energy_above_hull_meV_per_atom": 0, "band_gap_eV": 4.72, "magnetic_order": "none"}, "notes_on_the_results": {"notes": ["With 2% less and more volume (steps of 0.02 in ln V), and the shape and atoms relaxed, the pressure changes by +0.93 and −0.84 GPa, which is a bulk modulus of 44.2 GPa. Each 1% of volume changes a by 0.21%, b by 0.43% and c by 0.40%, and the angles too.", "The r²SCAN gap changes by +46 meV when squeezed and by −46 meV when stretched, so dE/d ln V is −2.30 eV and dE/dP is 52.1 meV per GPa.", "The least direct gap changes by +47 meV when squeezed and by −47 meV when stretched, so its dE/d ln V is −2.35 eV and its dE/dP is 53.2 meV per GPa."]}, "run_times": {"this_property": ["r²SCAN relaxation in a fixed cell, 11 runs (28 atoms, 126 k-points): from 24 s (2 steps) to 62 s (6 steps) on 16 vCPUs (AMD EPYC), summing to 8.0 min.", "r²SCAN single point with band energies, 3 runs (28 atoms, 36 k-points, bands at 69 k-points): 14 s each on 16 vCPUs (AMD EPYC), summing to 42 s.", "Together these used 2.3 vCPU-hours."]}}